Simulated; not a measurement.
{"formula": "BaAg4Ge2", "space_group": "Cmmm", "property": "plasma frequency and Fermi velocity", "method": {"name": "r²SCAN", "program": "The DFT code and BoltzTraP2 26.3.1", "known_error": "In our tests on 28 metals, its plasma frequencies missed the measured ones by 13% in the median and were mostly too high, most of all in the magnets Fe and FeSn, at 1.7 and 2.6 times the measured."}, "notes": ["BoltzTraP2 interpolated the bands from 602 irreducible k-points. The sums over the Fermi surface are at 300 K, without spin–orbit coupling. The plasma frequency is Drude's, unscreened. All electrons are taken to have one mean free path λ, which isn't calculated. Correlations that make electrons heavier are left out."], "values": {"plasma_frequency_eV": 5.1, "rms_fermi_velocity_1e5_m_per_s": 7.63, "resistivity_times_mean_free_path_1e-16_ohm_m2": 15.5, "lowest_plasma_frequency_eV": 4.51, "highest_plasma_frequency_eV": 6.06, "resistivity_times_mean_free_path_along_best_axis_1e-16_ohm_m2": 12.6, "resistivity_times_mean_free_path_along_worst_axis_1e-16_ohm_m2": 18.0}, "structure": {"cell": {"a": 4.595, "b": 14.159, "c": 4.625}, "sites": [["Ba", "2a", 0, 0, 0], ["Ag", "4i", 0, 0.3121, 0], ["Ag", "4j", 0, 0.1881, 0.5], ["Ge", "4j", 0, 0.4085, 0.5]], "relaxed_in": "r²SCAN", "starting_structure": "a calculated one from the Alexandria database"}, "ground_state": {"method": "r²SCAN", "program": "dft", "energy_above_hull_meV_per_atom": 51, "magnetic_order": "none"}, "notes_on_the_results": {"notes": ["The plasma frequency is 6.06 eV along b, 4.58 along a and 4.51 along c, with a root mean square of 5.10. On their own k-mesh, these sums have 0.37 states per eV and atom at the Fermi level.", "The resistivity times λ is 12.6 × 10⁻¹⁶ Ω m² along b, 17.1 along a and 18.0 along c, with a harmonic mean of 15.5."]}, "run_times": {"this_property": ["r²SCAN single point with band energies (7 atoms, 288 k-points, bands at 99 k-points): 25 s on 4 vCPUs (AMD EPYC).", "r²SCAN single point with band energies, 4 runs (7 atoms, 288 k-points): from 13 s (bands at 240 k-points) to 17 s (bands at 320 k-points) on 16 vCPUs (AMD EPYC), summing to 60 s.", "BoltzTraP2, band interpolation and Boltzmann transport, 3 runs (7 atoms, 5 bands): from 11 s (99 irreducible k-points) to 11 s (602 irreducible k-points) on 4 vCPUs (Intel Xeon), summing to 33 s.", "Together these used 20 vCPU-minutes."]}}